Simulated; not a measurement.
{"formula": "Sc4RuIr3", "space_group": "I4/mmm", "property": "optical response and colour of a metal", "method": {"name": "r²SCAN", "program": "dft", "known_error": "In our tests on 21 metals, its reflectance near 633 nm missed the measured one by 4 percentage points in the median, but by 19 to 28 in copper, TiN and AuAl₂, and in an earlier test by 38 in VN."}, "notes": ["The spectrum is that of independent particles, without local fields or spin–orbit coupling. The free electrons' damping isn't calculated, but taken as 0.1 eV. The transitions between bands are smeared by 0.1 eV, and their lifetimes, which would smooth peaks and dips, are left out.", "A reflectance is a flat surface's at normal incidence, and the colour is that of its mirror reflection in daylight. They and ε are means over polarisations. The film is free-standing and has that mean ε, and the sunlight is AM1.5G. The sphere is far smaller than the wavelength, and a value for a range is a mean over photon energy. The dip is the lowest clear local minimum from 390 to 750 nm, and its place is only rough.", "The lowest plasmon is taken as the first energy at which ε₁ rises through zero with an ε₂ under 2, or under 5 if that zero is sharp. The strongest peak of energy loss can lie far higher. Over 8 eV ε₁ often grazes zero, so the plasmon can be many eV wide, and another zero could have counted. Its energy hasn't been tested against measurement."], "values": {"unscreened_plasma_energy_of_free_electrons_eV": 5.39, "polarisation_of_plasmon_and_onset": "none, as they are those of the mean ε", "lowest_plasmon_eV": 11.83, "interband_onset_eV": null, "reflectance_percent": {"450 nm": 35, "550 nm": 48, "633 nm": 62, "650 nm": 64}, "permittivity_at_633_nm": {"ε1": -8.1, "ε2": 13}, "dip_in_reflectance": {"wavelength_nm": 430, "reflectance_percent": 35}, "interband_ε2": {"0.5 eV": 41, "0.75 eV": 34, "1 eV": 47, "1.25 eV": 35, "1.5 eV": 27, "2 eV": 12, "3 eV": 9.1, "5 eV": 18}, "plasmonic_quality_−ε1/ε2_at_633_nm": 0.6, "colour_CIELAB": {"L*": 76, "a*": 7, "b*": 17, "C*": 18}, "sunlight_absorbed_by_an_opaque_piece_percent": 40, "daylight_through_a_10_nm_film_percent": 39, "width_of_hyperbolic_range_eV": 0.0, "absorption_of_a_small_sphere_in_water_um2_per_um3": {"400 to 700 nm": 20, "700 to 1350 nm": 4.3}, "mean_interband_ε2_from_800_to_2500_nm": 37}, "structure": {"cell": {"a": 4.528, "c": 12.836}, "sites": [["Sc", "8g", 0, 0.5, 0.1238], ["Ru", "2a", 0, 0, 0], ["Ir", "2b", 0, 0, 0.5], ["Ir", "4e", 0, 0, 0.2497]], "relaxed_in": "r²SCAN", "starting_structure": "a calculated one from the Alexandria database"}, "ground_state": {"method": "r²SCAN", "program": "dft", "energy_above_hull_meV_per_atom": 1, "magnetic_order": "none"}, "notes_on_the_results": {"notes": ["The mean ε₁ first rises through zero at 2.43 eV, but with an ε₂ of 8.9 that is too damped to count as a plasmon. The lowest zero that is sharp, or has little loss, is the plasmon at 11.83 eV.", "Up to 8 eV, the mean ε₂ of the transitions between bands has local peaks of 47 at 1.0 eV and 19 at 4.4 eV. It is already over 1 at 0.3 eV, the lowest energy that is looked at, so no onset is given. A clear window, in which it stays under 1 just above the plasmon, is looked for only where the plasmon lies under 5 eV.", "Between 0.5 and 5 eV, a small sphere of it in water absorbs with its most prominent peak at 2.33 eV, where its cross-section for each volume is 26 μm² per μm³ and ε is −1.8 + 9.3i for the polarisation that absorbs most. The sphere's plasmon needs ε₁ near −3.5 and a small ε₂.", "From 0.83 eV to 1.07 eV, ε₁ is negative for one polarisation and positive for another. But to count as hyperbolic it has to be larger in size than ε₂ in both, and no such range is 0.05 eV wide. Within that stretch it comes nearest at 0.96 eV, where ε is −19 + 52i across c and 16 + 45i along c."]}, "run_times": {"this_property": ["r²SCAN single point with independent-particle optics (8 atoms, 512 k-points, 136 bands, k·p interpolation between the k-points): 1.7 min on 4 vCPUs (AMD EPYC)."]}}